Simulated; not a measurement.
{"material": "amorphous SiO₂/largely crystalline HfO₂ with an oxide layer of Tm, at 10.9×10¹⁴ cations/cm²", "family": "thinner and thicker dipole layers between amorphous silica and largely crystalline hafnia", "design": {"dopant": "Tm", "codopant": null, "share": 50, "cations": 12}, "added_cations_1e14_per_cm2": {"Tm": 10.88}, "method": "Learned potentials made this structure. NEP89 quenched the two films, and PET-MAD relaxed them, and then, with every mass set to 25 u, melted the middle of the stack at 5000 K, held it at 3200 K for 4.5 ps, cooled it to 1400 K in 9 ps and then to 100 K, and relaxed it. r²SCAN in our DFT code at 500 eV (PAW, Γ point, dipole correction) then relaxed it for up to 12 steps, towards 0.12 eV/Å. Atoms tagged 0 stayed where the potentials put them, and those tagged 2 moved as one body. The undoped stacks' and crystalline oxides' values were calculated beforehand in our DFT code, with the same PAW files. A threshold shift is the vacuum step of a blank, which is the same stack with a layer of HfO₂, less this stack's. The learned potential is poor for open 4f shells, so it melted Lu in place of Tm, and only the DFT relaxation tells the two apart. There Tm is trivalent, with its 4f electrons held in the core, so their levels are left out of the gap. The blank's layer has as many cations as this one. What HSE06 adds to the blank is taken from a blank with eight. No cell was tested for whether bonds still join the silica to the hafnia.", "check_against_measurements": "At this dose the method failed its check. With La, Al and Y, mean shifts from the blank were 0.37 V off, where predicting no shift gives 0.29, though the three came out in the measured order. From the stack with no layer, which wasn't the check's zero, they were 0.20 V off. The measured values were interpolated or scaled from other doses, and the other elements and quantities are unchecked at this one. No measured shift was compared for Tm.", "limits": "There is no silicon channel, gate metal or fixed charge, and the layer was put at the interface by hand. The potentials have no explicit long-range electrostatics. PET-MAD's energies favour large dipoles more than r²SCAN's do, so it probably exaggerates differences between layers. The slab's free faces can set its gap. The melt's height is fixed by an assumed volume for each oxide, which the added thickness mostly repeats.", "note": "This is one small glass. Its step scatters from glass to glass by 0.6 to 1.2 V, depending on the layer, so only the mean of many is a prediction. A state's shares are as our DFT code divides it among the atoms, and another division would give other shares.", "caution": "Some of these results are doubtful; see the notes after them.", "zero_of_the_shifts": "The blank only adds HfO₂ to HfO₂, which should shift nothing, yet its vacuum step lies 0.41 ± 0.05 V from that of the stack with no layer, for an unknown cause. So the zero of these shifts is unsure by about that much, and those from the blank were mostly more negative than the measured ones. This layer's mean shift is negative from the blank and positive from the stack with no layer, so the calculation doesn't show which way it moves a threshold.", "threshold_shift_of_all_cells_V": {"mean": -0.392, "standard_error": 0.08, "cells": 128, "mean_from_the_stack_with_no_layer": 0.018}, "r2SCAN": {"vacuum_step_hafnia_less_silica_eV": 0.633, "slab_gap_eV": 3.231, "highest_filled_state_shares": {"O": 0.94, "Si": 0.01, "Hf": 0.0, "Tm": 0.05}, "lowest_empty_state_shares": {"O": 0.65, "Si": 0.34, "Hf": 0.0, "Tm": 0.01}, "threshold_shift_V": -1.779, "largest_force_left_eV_per_angstrom": 0.06, "dopants": {"Tm": {"effective_coordination_number": 5.06, "oxygen_bond_angstrom": 2.204, "share_of_its_oxygens_on_Si": 0.36, "share_of_its_oxygens_on_Hf": 0.58}}, "Si_O_Si_bridges": 40, "oxygens_on_one_Si": 15, "O_O_bonds": 0}, "structure_from_the_learned_potentials": {"cell_angstrom": [10.5, 10.5, 30.0], "elements": "O Si Si O O Si Si O O Si O O Si O O O O O Si O O O O O O O O O Si O O Si O O O Si Si O O O Si O O O Si O O Si O O Si Si Si O Si O O O O Si O O Si Si Si O Si Si O O O O O O Hf O Hf Hf O O O O Hf Hf O Hf O O O O O O Hf Hf O O Hf Hf O O Hf O O Hf Hf O O O O Hf Hf O O Hf O O Hf O O O O O Hf O O Hf O Hf O Hf O O O O Hf O O O Hf O O O O Hf O O Tm O Tm O O Tm O Tm O O O O Tm O O O Tm O Tm Tm Tm O O O Tm Tm O Tm", "tags": "011101000001011010001111010101010000000011110111101000111001010111011001112211222121221112221211221122122221111211211122121212111222221211221121111111111111111111111111111111", "positions_angstrom": [[0.079, 10.281, 7.606], [9.695, 4.99, 16.264], [8.423, 6.036, 13.68], [1.006, 3.489, 9.759], [1.404, 2.57, 7.402], [6.031, 3.716, 8.675], [5.028, 10.358, 6.97], [2.867, 2.865, 5.292], [10.083, 4.404, 7.626], [9.795, 4.608, 6.014], [2.537, 8.238, 8.375], [0.122, 2.556, 11.883], [1.362, 2.436, 5.781], [7.08, 1.302, 10.69], [3.576, 9.21, 10.661], [9.0, 10.304, 5.447], [8.959, 5.001, 14.838], [5.268, 10.115, 8.55], [1.043, 3.939, 8.202], [8.203, 4.44, 5.663], [8.508, 9.643, 9.697], [5.342, 7.657, 9.407], [5.972, 0.407, 13.526], [1.847, 0.966, 10.414], [4.459, 1.349, 6.667], [9.368, 10.486, 14.957], [0.972, 0.906, 5.39], [8.469, 10.328, 12.348], [0.024, 10.211, 5.969], [4.316, 6.158, 14.023], [4.045, 9.175, 6.438], [5.61, 1.914, 11.132], [6.815, 3.069, 7.446], [0.403, 8.743, 5.448], [2.076, 5.134, 7.807], [9.358, 0.05, 8.658], [3.682, 5.298, 8.029], [0.218, 3.483, 5.254], [10.279, 6.094, 5.565], [7.656, 1.917, 5.328], [5.365, 6.18, 10.022], [1.9, 9.878, 12.526], [5.031, 1.84, 18.916], [4.426, 0.924, 11.386], [0.621, 7.326, 6.188], [3.991, 5.384, 9.597], [9.058, 5.597, 12.28], [5.047, 9.189, 9.878], [6.237, 9.418, 10.965], [2.228, 7.192, 5.977], [2.018, 9.919, 10.916], [4.264, 2.882, 6.138], [7.805, 0.562, 6.192], [8.265, 0.832, 7.737], [6.169, 1.99, 13.819], [5.336, 2.851, 9.764], [8.512, 7.579, 14.068], [6.435, 10.212, 6.188], [4.238, 3.925, 7.396], [5.57, 6.631, 13.17], [4.31, 6.599, 7.276], [0.922, 9.043, 10.074], [3.308, 7.849, 6.986], [0.594, 1.997, 10.451], [1.138, 7.698, 9.128], [9.922, 1.274, 9.61], [7.058, 3.302, 5.876], [7.643, 10.293, 10.97], [5.278, 8.086, 18.485], [5.545, 3.432, 5.259], [0.199, 7.421, 7.772], [6.314, 9.968, 16.058], [7.689, 2.315, 14.213], [9.92, 3.811, 21.066], [4.404, 3.676, 23.22], [0.522, 3.679, 24.695], [5.412, 8.925, 20.4], [9.738, 1.211, 16.703], [5.819, 5.431, 22.737], [3.29, 5.426, 22.932], [2.964, 0.175, 24.743], [1.032, 6.231, 18.752], [7.068, 1.925, 24.321], [0.52, 5.587, 20.638], [8.541, 5.426, 22.933], [7.068, 8.924, 24.321], [7.496, 2.829, 20.097], [7.752, 1.426, 17.365], [9.736, 7.096, 21.073], [8.213, 7.174, 24.744], [5.773, 3.679, 24.692], [5.817, 1.929, 22.735], [6.043, 1.598, 20.646], [1.819, 8.924, 24.322], [5.816, 2.856, 12.452], [4.78, 3.524, 21.017], [1.818, 5.425, 24.323], [4.405, 7.176, 23.222], [4.03, 0.114, 17.094], [7.201, 5.307, 18.814], [1.818, 1.925, 24.321], [0.523, 0.179, 24.694], [0.799, 10.301, 16.75], [9.656, 3.676, 23.221], [9.655, 7.178, 23.221], [0.522, 7.18, 24.697], [0.568, 1.93, 22.737], [8.795, 8.486, 18.105], [0.605, 8.995, 19.212], [0.226, 7.718, 17.54], [7.675, 3.381, 18.233], [3.291, 8.925, 22.933], [10.425, 1.592, 18.601], [5.675, 1.27, 16.854], [8.214, 0.175, 24.743], [2.565, 2.431, 17.817], [1.561, 9.254, 20.89], [9.972, 0.15, 21.131], [2.963, 7.173, 24.745], [3.29, 1.928, 22.932], [1.523, 5.493, 13.263], [8.54, 8.926, 22.932], [7.216, 7.143, 18.012], [2.964, 3.675, 24.746], [1.946, 7.13, 20.91], [9.654, 0.177, 23.219], [3.27, 9.065, 19.736], [0.374, 2.021, 20.5], [6.993, 10.315, 20.231], [4.404, 0.177, 23.22], [5.772, 0.18, 24.693], [0.57, 5.43, 22.738], [8.541, 1.927, 22.931], [5.772, 7.179, 24.696], [3.081, 7.068, 19.161], [0.569, 8.929, 22.737], [4.629, 0.173, 21.195], [2.632, 7.768, 17.341], [7.069, 5.425, 24.322], [5.819, 8.929, 22.738], [4.598, 7.143, 21.062], [3.401, 4.73, 15.931], [8.214, 3.675, 24.745], [3.548, 3.392, 19.336], [1.047, 6.435, 10.079], [5.524, 6.208, 11.58], [0.455, 5.1, 11.643], [5.763, 8.221, 13.353], [5.429, 4.857, 15.584], [3.204, 8.971, 14.702], [9.324, 3.599, 17.06], [9.46, 1.618, 13.478], [0.618, 7.749, 15.567], [2.269, 0.245, 18.254], [6.058, 3.46, 17.136], [6.074, 6.764, 16.403], [7.078, 7.588, 20.149], [1.964, 0.743, 20.391], [4.58, 8.636, 16.417], [4.116, 5.286, 19.07], [9.184, 6.26, 17.155], [6.42, 5.206, 9.12], [8.788, 9.0, 20.203], [0.798, 5.035, 16.133], [2.284, 6.346, 14.932], [5.898, 5.512, 20.555], [1.097, 9.557, 14.744], [5.168, 2.333, 15.068], [6.77, 5.67, 13.753], [1.817, 3.683, 20.27], [4.264, 9.775, 12.926], [1.948, 3.298, 16.038], [0.272, 2.149, 15.202], [7.54, 9.413, 14.291]]}, "structure_after_r2SCAN": {"cell_angstrom": [10.5, 10.5, 30.0], "elements": "O Si Si O O Si Si O O Si O O Si O O O O O Si O O O O O O O O O Si O O Si O O O Si Si O O O Si O O O Si O O Si O O Si Si Si O Si O O O O Si O O Si Si Si O Si Si O O O O O O Hf O Hf Hf O O O O Hf Hf O Hf O O O O O O Hf Hf O O Hf Hf O O Hf O O Hf Hf O O O O Hf Hf O O Hf O O Hf O O O O O Hf O O Hf O Hf O Hf O O O O Hf O O O Hf O O O O Hf O O Tm O Tm O O Tm O Tm O O O O Tm O O O Tm O Tm Tm Tm O O O Tm Tm O Tm", "tags": "011101000001011010001111010101010000000011110111101000111001010111011001112211222121221112221211221122122221111211211122121212111222221211221121111111111111111111111111111111", "positions_angstrom": [[0.079, 10.281, 7.606], [10.341, 4.675, 16.149], [8.906, 5.856, 13.661], [1.091, 3.406, 9.727], [1.404, 2.57, 7.402], [6.088, 3.697, 8.706], [5.028, 10.358, 6.97], [2.867, 2.865, 5.292], [10.083, 4.404, 7.626], [9.795, 4.608, 6.014], [2.537, 8.238, 8.375], [0.37, 2.423, 11.878], [1.362, 2.436, 5.781], [7.162, 1.231, 10.627], [3.683, 9.109, 10.596], [9.0, 10.304, 5.447], [9.428, 4.77, 14.792], [5.268, 10.115, 8.55], [1.043, 3.939, 8.202], [8.203, 4.44, 5.663], [8.549, 9.583, 9.648], [5.465, 7.627, 9.354], [6.254, 0.22, 13.409], [1.954, 0.854, 10.293], [4.459, 1.349, 6.667], [9.82, 10.288, 14.815], [0.972, 0.906, 5.39], [8.683, 10.277, 12.252], [0.024, 10.211, 5.969], [4.845, 6.003, 14.049], [4.045, 9.175, 6.438], [5.717, 1.84, 11.138], [6.815, 3.069, 7.446], [0.403, 8.743, 5.448], [2.076, 5.134, 7.807], [9.358, 0.05, 8.658], [3.682, 5.298, 8.029], [0.218, 3.483, 5.254], [10.279, 6.094, 5.565], [7.656, 1.917, 5.328], [5.482, 6.156, 9.981], [2.114, 9.813, 12.482], [5.745, 1.527, 18.765], [4.537, 0.836, 11.36], [0.621, 7.326, 6.188], [4.078, 5.384, 9.582], [9.533, 5.431, 12.257], [5.146, 9.147, 9.843], [6.329, 9.356, 10.945], [2.228, 7.192, 5.977], [2.157, 9.837, 10.884], [4.264, 2.882, 6.138], [7.805, 0.562, 6.192], [8.265, 0.832, 7.737], [6.366, 1.784, 13.798], [5.423, 2.847, 9.818], [9.021, 7.401, 14.037], [6.435, 10.212, 6.188], [4.238, 3.925, 7.396], [6.027, 6.477, 13.111], [4.31, 6.599, 7.276], [0.988, 8.955, 10.133], [3.308, 7.849, 6.986], [0.712, 1.89, 10.409], [1.166, 7.658, 9.129], [9.964, 1.248, 9.614], [7.058, 3.302, 5.876], [7.744, 10.243, 10.959], [5.972, 7.823, 18.296], [5.545, 3.432, 5.259], [0.199, 7.421, 7.772], [6.885, 9.733, 15.93], [7.88, 2.117, 14.233], [10.642, 3.49, 20.905], [5.146, 3.36, 23.059], [1.264, 3.362, 24.533], [6.118, 8.609, 20.229], [10.337, 0.887, 16.684], [6.561, 5.114, 22.576], [4.032, 5.109, 22.771], [3.706, -0.142, 24.581], [1.754, 5.94, 18.591], [7.81, 1.609, 24.159], [1.245, 5.269, 20.476], [9.283, 5.11, 22.771], [7.81, 8.608, 24.159], [8.044, 2.729, 19.975], [8.37, 1.129, 17.295], [10.461, 6.771, 20.913], [8.955, 6.858, 24.583], [6.515, 3.362, 24.531], [6.559, 1.612, 22.574], [6.762, 1.282, 20.503], [2.561, 8.607, 24.161], [5.977, 2.72, 12.483], [5.431, 3.201, 20.86], [2.56, 5.108, 24.162], [5.147, 6.86, 23.06], [4.617, -0.21, 16.974], [7.792, 5.046, 18.512], [2.56, 1.609, 24.159], [1.265, -0.138, 24.532], [1.268, 9.842, 16.67], [10.398, 3.36, 23.059], [10.397, 6.861, 23.059], [1.264, 6.864, 24.535], [1.31, 1.613, 22.576], [9.48, 8.244, 17.956], [1.308, 8.69, 19.129], [0.894, 7.477, 17.423], [8.237, 3.098, 18.06], [4.033, 8.608, 22.771], [11.183, 1.254, 18.475], [6.213, 0.983, 16.758], [8.956, -0.142, 24.582], [3.282, 2.094, 17.639], [2.335, 8.916, 20.77], [10.663, -0.126, 20.983], [3.705, 6.856, 24.584], [4.032, 1.611, 22.77], [2.153, 5.297, 13.089], [9.282, 8.61, 22.771], [7.892, 6.92, 17.842], [3.706, 3.359, 24.585], [2.691, 6.795, 20.757], [10.396, -0.14, 23.058], [3.985, 8.738, 19.573], [1.116, 1.707, 20.389], [7.72, 10.026, 20.088], [5.146, -0.14, 23.058], [6.514, -0.136, 24.532], [1.312, 5.114, 22.577], [9.283, 1.611, 22.769], [6.514, 6.863, 24.534], [3.775, 6.746, 18.991], [1.311, 8.613, 22.575], [5.347, -0.137, 21.029], [3.269, 7.511, 17.179], [7.811, 5.108, 24.161], [6.561, 8.613, 22.576], [5.338, 6.824, 20.894], [4.012, 4.524, 15.944], [8.956, 3.358, 24.584], [4.24, 3.088, 19.17], [1.182, 6.341, 9.997], [5.775, 6.115, 11.519], [0.897, 4.921, 11.603], [6.209, 8.064, 13.287], [6.031, 4.69, 15.531], [3.62, 8.788, 14.564], [9.911, 3.302, 16.947], [9.793, 1.548, 13.571], [1.162, 7.398, 15.43], [2.838, -0.098, 18.117], [6.65, 3.131, 16.907], [6.742, 6.582, 16.21], [7.795, 7.289, 19.951], [2.694, 0.42, 20.248], [5.161, 8.347, 16.227], [4.822, 4.975, 18.912], [9.934, 5.963, 17.064], [6.507, 5.191, 9.055], [9.518, 8.692, 20.083], [1.414, 4.557, 15.851], [2.811, 6.049, 14.883], [6.623, 5.154, 20.373], [1.459, 9.256, 14.607], [5.304, 2.022, 15.025], [7.258, 5.505, 13.596], [2.521, 3.372, 20.094], [4.573, 9.576, 12.834], [2.794, 2.874, 15.784], [0.87, 1.801, 15.157], [7.987, 9.231, 14.164]]}, "notes_on_the_results": {"known_limit": "Where our DFT code holds a lanthanide's 4f shell in the core, it uses pslibrary's PAW files with an added f projector. That projector was set by agreement with VASP, so a repeat in VASP isn't wholly independent. "}, "run_times": ["melt and quench of 2 cells with the learned potential PET-MAD, 64 runs (174 atoms): 3,238 to 5,021 s each on 4 vCPUs (AMD EPYC).", "r²SCAN relaxation in our DFT code, 128 runs (174 atoms): 156 to 1,093 s each on 16 vCPUs (AMD EPYC, Intel Xeon).", "HSE06 single point in our DFT code, 4 runs (174 atoms): 609 to 1,750 s each on 16 vCPUs (AMD EPYC, Intel Xeon)."]}